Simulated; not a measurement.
{"property": "adsorption energy", "adsorbate": "C4F8", "adsorbate_name": "octafluorocyclobutane", "adsorbate_formula": "C4F8", "surface": "bare NiSi(010), in the setting Pnma, whose b is the shortest axis", "series": ["Adsorption of the fluorocarbons on bare NiSi(010), in the setting Pnma, whose b is the shortest axis, changing the carbon frame", "Adsorption of C4F8 on bare silicides and aluminides, changing the compound"], "definition": "The energy of the slab with one adsorbate, less those of the relaxed clean slab and the free adsorbate, so that a negative one means binding. It has no zero-point, thermal or spin–orbit term.", "method": "Plane-wave PAW DFT, with a dipole correction and Gaussian smearing of 0.2 eV, extrapolated to none. r²SCAN+rVV10 relaxed the slabs at a cutoff of 570 eV with a shifted 2×2 mesh, and their energies are single points with a shifted 3×3 mesh. rev-vdW-DF2 and vdW-DF2 each relaxed the lowest structure and its references again, with no search of its own (so a looser form may be lower in it) and with the slab scaled to its own lattice, at 510 eV (570 for vdW-DF2). The free adsorbate is in a box, at Γ with 0.01 eV of smearing, relaxed from a conformer that the learned potential OrbMol chose. The DFT code's cutoffs are the middle of a smooth edge, and its single points have its search for lower electronic states. The slab's runs have no spin.", "slab": "The slab was cut from the bulk crystal, with 5 atomic layers. The lowest 2 are held at the bulk's places. Its cell has 40 Ni and 40 Si, and one adsorbate on one side, which is 0.89 per nm².", "search": "The learned potential PET-MAD with D3 and another learned potential proposed poses from 240 starts and 48 further moves. DFT took a few steps in 13 trials, and went on to relax 7. The search was for the whole molecule, and didn't look for its reactions, whose products may lie much lower. Starts were put in contact, so a barrier may lie between the gas and a structure here.", "known_errors": "This sort of face wasn't checked against measurements. On others r²SCAN+rVV10 mostly bound small adsorbates too strongly, with mean errors of 23% for atoms, radicals and CO on bare metals, 31% for other molecules there and 41% on bare conducting compounds. Against the RPA on its own structures, on Cu, Ru, Mo and TiN, r²SCAN+rVV10 bound molecules more strongly by 0.42 eV on average (44%, in 38 cases), and atoms and radicals by 0.45 eV (12%, in 17). rev-vdW-DF2 did so by 21% and 13%. In 70 random cases, two searches that were at least as thorough as this one differed by over 0.05 eV in five (by up to 1.2 eV, or about 50%), and in a sixth only one of them found a minimum with the molecule whole. So a lower structure is missed in a few per cent or more. In 25 cases, 1.3 to 2 times the area moved the energy by 0.02 eV on average (1%), and 0.19 at most. On ten metallic faces two more held layers moved CO's and O's energies by 0.06 eV on average (2%), and by 0.13 at most.", "notes": ["This five-layer slab takes a (1×2) distortion of up to 0.5 Å, which is calculated and not a measured one, and an adsorbate can change it.", "The energies here count from a higher, metastable form."], "adsorption_energy_eV": {"r²SCAN+rVV10": -0.38, "rev-vdW-DF2": -0.27, "vdW-DF2": -0.31}, "agreement": "The 3 functionals agree on the sign. They span 0.11 eV, or 29% of r²SCAN+rVV10's value.", "lower_product_from_another_start": {"about": "So in r²SCAN+rVV10 the whole adsorbate is at best metastable. The barrier to this wasn't calculated and may be high, and other products may lie lower.", "binding": "It is split into C4F6 (with no bond to the surface) and 2 × F (bonded to the surface's Si). Within the adsorbate 2 C–F bonds opened.", "energy_from_the_same_zero_eV": {"r²SCAN+rVV10": -4.18, "rev-vdW-DF2": null, "vdW-DF2": -4.09}, "why_null": {"rev-vdW-DF2": "In that functional the slab distorted far from the adsorbate, so its energy isn't that of binding alone."}}, "in_r²SCAN+rVV10": {"geometry": {"about": "A bond here is a distance within 0.4 Å of the sum of two covalent radii, or 0.3 Å with H.", "binding": "No atom of it is within bonding distance of the surface, and it has no ordinary hydrogen bond.", "pair_that_comes_nearest_to_a_bond_ang": {"adsorbate F to surface Ni": 3.19}, "height_of_its_lowest_F_over_the_outermost_Ni_and_Si_ang": 2.65, "its_most_changed_bonds_free_and_adsorbed_ang": {"C–F": [[1.331, 1.341], [1.34, 1.333], [1.331, 1.338], [1.34, 1.334]]}, "largest_move_in_the_slab_but_for_H_ang": {"Si": 0.07}, "shortest_distance_to_its_periodic_images_ang": 6.43}, "parts_of_the_energy_eV": {"straining_the_slab": 0.0, "straining_the_adsorbate": 0.01, "between_its_periodic_images_without_the_slab": 0.0, "joining_the_two_in_those_shapes": -0.39}, "rVV10's_term_within_the_whole_eV": -0.31, "bader_charges_e": {"net_on_the_adsorbate's_atoms": -0.08}, "dipole_of_the_free_adsorbate_debye": 0.0, "work_function_clean_and_covered_eV": [4.81, 4.67], "d_band_centre_of_the_clean_site_from_the_fermi_level_eV": {"Ni": -1.97}, "structure": {"about": "In Å, from the slab's nearest atom, with z along the outward normal.", "cell_ang": [[10.179, 0.0, 0.0], [0.0, 11.095, 0.0], [0.0, 0.0, 28.0]], "adsorbate": ["F 0.65 0.02 5.35", "C 0.87 -0.55 4.16", "F 0.92 0.39 3.20", "C -0.11 -1.74 3.84", "F -1.03 -1.96 4.79", "F -0.71 -1.65 2.64", "C 1.10 -2.74 3.87", "F 1.32 -3.37 2.71", "F 1.03 -3.63 4.87", "C 2.08 -1.55 4.15", "F 2.72 -1.63 5.32", "F 2.96 -1.33 3.16"], "nearest_atoms_of_the_slab": ["Ni 0.00 0.00 0.00", "Si 1.71 -1.41 -0.04", "Si -0.84 -4.16 0.01", "Ni 2.55 -5.57 0.01", "Ni 2.60 0.75 -0.08", "Si -3.38 -1.43 0.04", "Si -0.70 2.23 0.00", "Ni 5.10 0.00 0.02", "Ni -2.50 0.75 -0.06", "Si 4.26 -4.15 0.04"]}}, "as_the_other_functionals_relaxed_it": {"rev-vdW-DF2": {"lattice_longer_by_percent": 0.9, "distance_from_its_F_to_Ni_ang": 3.38, "clean_slab's_largest_move_from_r²SCAN+rVV10's_scaled_one_ang": 0.5}, "vdW-DF2": {"lattice_longer_by_percent": 4.0, "distance_from_its_F_to_Ni_ang": 3.39, "clean_slab's_largest_move_from_r²SCAN+rVV10's_scaled_one_ang": 0.5}}, "orbital_levels_from_the_vacuum_eV": {"about": "An empty level within 1.2 eV of the vacuum is left out.", "r²SCAN+rVV10": {"free_adsorbate": {"highest_filled": -8.22, "lowest_empty": -1.9}}}, "runs_below": "They are those on the slab with its adsorbate, and any that ran out of memory. The references' had like inputs, and are left out with their warnings. The first steps were stopped after six on purpose, which the DFT code can call a failure.", "run_times": ["relaxations with a learned potential, and not DFT (92 atoms): 26 s on one shared H100.", "search for poses with the learned potential PET-MAD-S 1.6.0 and D3 (92 atoms): 1,519 s on 16 vCPUs (Intel Xeon).", "r²SCAN+rVV10 first steps from several poses in the DFT code, 4 runs (92 atoms): 983 to 1,825 s each on 8 vCPUs (AMD EPYC, Intel Xeon).", "r²SCAN+rVV10 relaxation, 7 runs (92 atoms): 72 to 804 s each on 8 vCPUs (AMD EPYC, Intel Xeon).", "run in the DFT code that needed more memory, 2 runs: 374 to 665 s each on 8 vCPUs (AMD EPYC, Intel Xeon).", "r²SCAN+rVV10 single point, 2 runs (92 atoms): 334 to 469 s each on 16 vCPUs (Intel Xeon).", "r²SCAN+rVV10 single point, 4 runs (92 atoms): 314 to 584 s each on 8 vCPUs (AMD EPYC, Intel Xeon).", "rev-vdW-DF2 relaxation, 2 runs (92 atoms): 612 to 884 s each on 8 vCPUs (AMD EPYC, Intel Xeon).", "rev-vdW-DF2 single point, 2 runs (92 atoms): 129 to 187 s each on 8 vCPUs (AMD EPYC, Intel Xeon).", "vdW-DF2 relaxation, 2 runs (92 atoms): 622 to 638 s each on 8 vCPUs (AMD EPYC).", "vdW-DF2 single point, 2 runs (92 atoms): 91 to 118 s each on 8 vCPUs (AMD EPYC)."]}